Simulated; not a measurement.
{"formula": "CaZn(CO3)2", "space_group": "R-3", "property": "infrared spectrum", "method": {"name": "r²SCAN, from the harmonic vibrations at Γ and the Born charges", "program": "dft", "known_error": "In our tests of r²SCAN on 200 measured infrared and Raman lines of 41 crystals, half of the frequencies were within 1.6% and nine in ten within 7%, soft ones worst, but no intensity was compared with a measurement."}, "notes": ["By symmetry, the optical modes are 4Ag + 4Eg, seen in Raman spectra alone; and 5Au + 5Eu, seen in infrared spectra alone.", "The lines are at their harmonic, transverse frequencies. Stability away from Γ wasn't calculated. Intensities are areas, averaged over directions and for a mole of the formula as it's written. A relative one has the largest as 100, and is null where symmetry forbids the line. Brackets give the direction of the field that is absorbed. Only the main shares of the kinetic energy are given. A line with no motion named may still stretch bonds.", "The remaining notes are on the crystal's structure and ground state.", "The gap in r²SCAN is typically 20 to 30% too narrow, by our tests."], "structure": {"cell": {"a": 4.812, "c": 16.017}, "sites": [["Ca", "3a", 0, 0, 0], ["Zn", "3b", 0, 0, 0.5], ["C", "6c", 0, 0, 0.2423], ["O", "18f", 0.0275, 0.2799, 0.2436]], "relaxed_in": "r²SCAN", "starting_structure": "a calculated one from the Materials Project"}, "values": {"infrared_active_lines": 10, "strongest_line_cm-1": 1410, "its_intensity_km_per_mol": 5996, "total_intensity_km_per_mol": 7728, "highest_polar_longitudinal_frequency_cm-1": 1568, "lines": [{"frequency_cm-1": 133, "symmetry": "Au (∥ c)", "relative_intensity": 3, "raman_active": false, "kinetic_energy": "O 67%, Zn 17%"}, {"frequency_cm-1": 140, "symmetry": "Eu (⊥ c)", "relative_intensity": 4, "raman_active": false, "kinetic_energy": "O 59%, Ca 23%, Zn 15%"}, {"frequency_cm-1": 167, "symmetry": "Eg", "relative_intensity": null, "raman_active": true, "kinetic_energy": "O 85%, C 15%", "motion": "shifts CO₃ groups"}, {"frequency_cm-1": 189, "symmetry": "Eu (⊥ c)", "relative_intensity": 4, "raman_active": false, "kinetic_energy": "Zn 50%, Ca 32%, O 17%"}, {"frequency_cm-1": 226, "symmetry": "Ag", "relative_intensity": null, "raman_active": true, "kinetic_energy": "O 92%", "motion": "turns CO₃ groups"}, {"frequency_cm-1": 245, "symmetry": "Au (∥ c)", "relative_intensity": 0, "raman_active": false, "kinetic_energy": "Zn 53%, Ca 34%"}, {"frequency_cm-1": 293, "symmetry": "Eg", "relative_intensity": null, "raman_active": true, "kinetic_energy": "O 97%", "motion": "turns CO₃ groups"}, {"frequency_cm-1": 299, "symmetry": "Eu (⊥ c)", "relative_intensity": 11, "raman_active": false, "kinetic_energy": "O 63%, Ca 27%"}, {"frequency_cm-1": 323, "symmetry": "Au (∥ c)", "relative_intensity": 4, "raman_active": false, "kinetic_energy": "O 58%, Ca 36%"}, {"frequency_cm-1": 364, "symmetry": "Ag", "relative_intensity": null, "raman_active": true, "kinetic_energy": "O 83%, C 17%", "motion": "shifts CO₃ groups"}, {"frequency_cm-1": 716, "symmetry": "Eg", "relative_intensity": null, "raman_active": true, "kinetic_energy": "O 93%", "motion": "bends CO₃ groups"}, {"frequency_cm-1": 722, "symmetry": "Eu (⊥ c)", "relative_intensity": 0, "raman_active": false, "kinetic_energy": "O 92%", "motion": "bends CO₃ groups"}, {"frequency_cm-1": 854, "symmetry": "Au (∥ c)", "relative_intensity": 2, "raman_active": false, "kinetic_energy": "C 78%, O 22%", "motion": "bends CO₃ groups"}, {"frequency_cm-1": 861, "symmetry": "Ag", "relative_intensity": null, "raman_active": true, "kinetic_energy": "C 75%, O 25%", "motion": "bends CO₃ groups"}, {"frequency_cm-1": 1096, "symmetry": "Au (∥ c)", "relative_intensity": 0, "raman_active": false, "kinetic_energy": "O 100%", "motion": "stretches C–O symmetrically"}, {"frequency_cm-1": 1098, "symmetry": "Ag", "relative_intensity": null, "raman_active": true, "kinetic_energy": "O 100%", "motion": "stretches C–O symmetrically"}, {"frequency_cm-1": 1410, "symmetry": "Eu (⊥ c)", "relative_intensity": 100, "raman_active": false, "kinetic_energy": "C 74%, O 26%", "motion": "stretches C–O antisymmetrically"}, {"frequency_cm-1": 1425, "symmetry": "Eg", "relative_intensity": null, "raman_active": true, "kinetic_energy": "C 75%, O 25%", "motion": "stretches C–O antisymmetrically"}]}, "ground_state": {"method": "r²SCAN", "program": "dft", "energy_above_hull_meV_per_atom": 1, "magnetic_order": "none"}, "notes_on_the_results": {"notes": ["The Born charges, as means over directions and each element's atoms, are 2.51 for Ca, 2.47 for Zn, 2.30 for C and −1.60 for O."]}, "run_times": {"this_property": ["r²SCAN DFPT Γ-point phonons, permittivity and Born charges with their ground state (10 atoms, 98 k-points, 98-point k-mesh for the density and further k-points of its own for the field's response): 14 s on 16 vCPUs (AMD EPYC)."]}}